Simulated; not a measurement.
{"formula": "Pd2In2Al", "space_group": "P-3m1", "property": "electric field gradients and quadrupole couplings", "method": {"name": "r²SCAN", "program": "dft", "known_error": "In our tests on 74 crystals, 83 quadrupole couplings of various elements lay typically 10% from the measured ones, and within 25% four times in five, though small ones can be far off."}, "notes": ["The gradients are for atoms at rest. Vzz is the tensor's principal value of largest size. A coupling is the size of eQVzz/h, for the isotope's tabulated quadrupole moment Q (Stone, IAEA, INDC(NDS)-0833, 2021).", "Spin–orbit coupling is left out, which can move the gradients at and beside In. In our tests it moved some heavy elements' by next to nothing, and Bi's in Bi₂Se₃ by over half."], "caution": "Some of these results are doubtful; see the notes after them.", "structure": {"cell": {"a": 4.368, "c": 5.58}, "sites": [["Pd", "2d", "1/3", "2/3", 0.1386], ["In", "2d", "1/3", "2/3", 0.6437], ["Al", "1a", 0, 0, 0]], "relaxed_in": "r²SCAN", "starting_structure": "a calculated one from the Open Quantum Materials Database"}, "values": {"sites": {"Pd": {"Vzz_1e21_V_per_m2": null}, "In": {"Vzz_1e21_V_per_m2": -9.56, "asymmetry": 0.0, "isotope": "115In", "quadrupole_coupling_size_MHz": 178, "highest_NQR_line_MHz": 29.7}, "Al": {"Vzz_1e21_V_per_m2": 4.28, "asymmetry": 0.0, "Vzz_axis": "along c", "isotope": "27Al", "quadrupole_coupling_size_MHz": 15.2, "highest_NQR_line_MHz": 4.56}}}, "ground_state": {"method": "r²SCAN", "program": "dft", "energy_above_hull_meV_per_atom": 39, "magnetic_order": "none"}, "notes_on_the_results": {"notes": ["In 10²¹ V/m², Vzz comes out as −0.4 (asymmetry 0.00) at Pd. That isn't given as a value, since it changes much with the k-points.", "By Löwdin's projections, Al's p orbital along the axis of Vzz holds 0.50 electrons, and the two across it 0.79 each on average. These counts move charge from anions to cations, so they compare only between sites with like neighbours, and to about 0.03 electron. In our tests such counts followed large changes of a gradient, but not always those of about 10%.", "At In, a coarser mesh of k-points may change the gradient by up to a quarter, or by 0.04 × 10²¹ V/m² where it is small."]}, "run_times": {"this_property": ["r²SCAN single point with electric field gradients (5 atoms, 4,500 k-points): 12 s on 16 vCPUs (AMD EPYC).", "r²SCAN single point with electric field gradients (5 atoms, 2,304 k-points): 18 s on 4 vCPUs (AMD EPYC).", "r²SCAN single point (5 atoms, 972 k-points): 11 s on 4 vCPUs (AMD EPYC).", "Together these used 5.1 vCPU-minutes."]}}